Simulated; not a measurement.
{"formula": "CrNi6In", "space_group": "P4/mmm", "property": "magnetic ground state among collinear orders", "method": {"name": "r²SCAN", "program": "dft", "known_error": "On metals of V to Ni other than oxides and halides in our tests, it told rightly whether a magnet has a net moment or is an antiferromagnet in 82 of 96, made strong magnets' net moments 14% too large on average, and gave moments to 13 of 22 that have no magnetic order. Its competing phases and elements may have used any of our builds. Put on one zero, their energies agreed within 0.13 meV per atom in nine of ten, but about one magnetic run in fifty ended in another state."}, "notes": ["The moments are spins alone, and a site's is that within a sphere whose radius is about 0.4 of its atom's shortest bond.", "A label such as Ni1 counts that element's sites, in the structure's order.", "The polarisation is averaged over about 0.1 eV.", "Moments that are too large can reverse the polarisation's sign, as they do in iron.", "r²SCAN puts the magnetic metals Cr, Fe and Co too low in energy beside many of their compounds, so one that has been made can seem unstable, most of all where that element is among its competing phases.", "In our tests r²SCAN made most magnetic metals' net moments too large, a few by over half. A weak moment can be several times too large, and even a large one may not be real."], "caution": "Some of these results are doubtful; see the notes after them.", "structure": {"cell": {"a": 3.611, "c": 7.206}, "sites": [["Cr", "1a", 0, 0, 0], ["Ni", "1c", 0.5, 0.5, 0], ["Ni", "1d", 0.5, 0.5, 0.5], ["Ni", "4i", 0, 0.5, 0.2339], ["In", "1b", 0, 0, 0.5]], "relaxed_in": "r²SCAN", "starting_structure": "a calculated one, made by putting other elements into a structure from the Materials Project or the Crystallography Open Database and relaxing it with the learned potential PET-OMat"}, "values": {"magnetic_order": "ferrimagnetic", "kind_of_order_is_decided_in_this_method": false, "net_moment_μB_per_formula_unit": 1.36, "magnetisation_T": 0.17, "site_moments_μB": {"Cr": 2.33, "Ni1": -0.29, "Ni2": -0.11, "Ni3": -0.2}, "spin_polarisation_at_fermi_level_percent": 80, "list_of_orders": [{"order": "parallel spins on Cr with Ni1 opposed", "energy_meV_per_magnetic_atom": 0}, {"order": "spins opposed in none of the Cr–Cr pairs at 3.61 Å and all at 7.21 Å", "energy_meV_per_magnetic_atom": 2.8}, {"order": "spins opposed in 1/4 of the Cr–Cr pairs at 3.61 Å and none at 7.21 Å", "energy_meV_per_magnetic_atom": 14.5}, {"order": "spins opposed in all of the Cr–Cr pairs at 3.61 Å and none at 7.21 Å", "energy_meV_per_magnetic_atom": 43}]}, "ground_state": {"method": "r²SCAN", "program": "dft", "energy_above_hull_meV_per_atom": 48}, "notes_on_the_results": {"notes": ["By their coarse meshes of k-points, the list's energies can be several meV off.", "The magnetic order is undecided, since the lowest states are too close to rank with confidence. One of them has opposed spins and no net moment, and the values are for another.", "This is the lowest state found from eight collinear starts. The list's distances and energies, per Cr, are from rougher runs with fewer k-points, on the structure relaxed from parallel spins. With the two compared states relaxed and with the full k-points, the best other state whose large spins aren't parallel lies 1.6 meV per Cr higher. The list leaves out further states, from +67 up."]}}